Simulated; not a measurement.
{"material": "amorphous Y₀.₈Al₀.₂O₁.₅ on 4H-SiC", "family": "amorphous insulators on GaN and silicon carbide", "design": {"channel": "4H-SiC", "host": "Y", "guest": "Al", "share": 0.2, "nitrogen": 0}, "what": "one periodic stack of amorphous Y₀.₈Al₀.₂O₁.₅ and 4H-SiC(0001), with two interfaces", "formula": "Al8Y32C120H24O72Si120", "method": "Quenched from the melt with the learned potential PET-MAD, and partly relaxed in r²SCAN with the channel's inner planes held. The barriers use this stack's line-up, HSE06 edges for the channel, and dielectric-dependent PBE0 edges for the vibrating glass. The channel is two mirrored halves, whose backs are capped with hydrogen and face each other across a gap.", "check_against_measurements": {"summary": "Barriers for holes were compared with 18 photoemission values from three groups, mostly of simple oxides on GaN. A change of insulator within one group's values was 0.63 eV off, against 1.03 eV for predicting no change, but among the metal oxides alone it was hardly better than predicting no change. Barriers for electrons failed the same check (1.6 eV off, no better than no change), and oxynitrides, the interface's own dipole and the other properties are unchecked.", "properties": {"barrier for holes": {"bar": "missed, with an error in a change of 0.63 eV, where 0.5 was allowed and predicting no change gives 1.03", "least_change_taken_as_resolved": "0.65 eV"}}, "failed": {"barrier for electrons": "an error in a change of 1.63 eV, against a bar of 0.50 and 1.60 for predicting no change"}}, "known_limit": "Against 12 measured cases on GaN and SiC, ten of this method's conduction edges were within about 0.8 eV, as often high as low. MgO's was about 3 eV too low, and that of an oxide of Al and Ti 1.5 eV too high. So a change in the barrier for electrons between insulators was no better than predicting none.", "caveats": ["By our own rule, a cell is partly crystallised if its cations' strongest Bragg peak is over half a perfect crystal's. Glassy ones have 0.15 to 0.4 of it, and some lie between.", "The hybrid's gaps of these glasses can miss those of real films by about 2 eV either way. Silica's is 9.9 eV against a measured 8.9 (Afanas'ev and Stesmans, 2000), and MgO's barriers on GaN are 2.3 eV for holes and 0.1 for electrons, against a measured 1.2 and 2.8 (Supardan and colleagues, 2019)."], "quench_ps": 13.8, "partly_crystallised": false, "strongest_bragg_peak_of_the_cations": 0.3, "barriers_ev": {"electrons": -0.342, "holes": 3.301}, "r2scan_gap_at_one_k_point_ev": 1.739, "largest_force_left_ev_angstrom": 0.194, "structure_from_learned_potential": {"lattice_angstrom": [[9.228, 5.328, 0.0], [-9.228, 5.328, 0.0], [0.0, 0.0, 46.603]], "sites_fractional": [["Si", 0.001, 0.5028, 0.5888], ["Si", 0.1669, 0.8387, 0.5895], ["Si", 0.9944, 0.0, 0.5881], ["Si", 0.1677, 0.3372, 0.5901], ["Si", 0.3354, 0.6717, 0.5888], ["Si", 0.3352, 0.1718, 0.5883], ["Si", 0.5055, 0.5054, 0.5885], ["Si", 0.6649, 0.8409, 0.5867], ["Si", 0.5022, 0.0048, 0.5859], ["Si", 0.6701, 0.3387, 0.5876], ["Si", 0.8344, 0.6705, 0.5883], ["Si", 0.8349, 0.173, 0.587], ["C", 0.1676, 0.6711, 0.5759], ["C", 0.3331, 0.0036, 0.5749], ["C", 0.1656, 0.1693, 0.5759], ["C", 0.3347, 0.503, 0.5758], ["C", 0.4979, 0.8357, 0.5735], ["C", 0.5014, 0.3374, 0.5745], ["C", 0.6689, 0.6733, 0.5748], ["C", 0.8326, 0.005, 0.5737], ["C", 0.6688, 0.1714, 0.5735], ["C", 0.8365, 0.5051, 0.5745], ["C", 0.0011, 0.8365, 0.5748], ["C", 0.003, 0.3377, 0.575], ["Si", 0.1667, 0.6675, 0.5347], ["Si", 0.3327, 0.0004, 0.5341], ["Si", 0.1665, 0.1674, 0.5347], ["Si", 0.3332, 0.5002, 0.5347], ["Si", 0.4993, 0.8331, 0.5335], ["Si", 0.5, 0.3339, 0.5342], ["Si", 0.667, 0.6676, 0.5342], ["Si", 0.8333, 0.0008, 0.5337], ["Si", 0.6672, 0.1675, 0.5335], ["Si", 0.8341, 0.501, 0.5342], ["Si", 0.0004, 0.8336, 0.5343], ["Si", 0.0008, 0.3342, 0.5343], ["C", 0.1667, 0.5, 0.5206], ["C", 0.3333, 0.8333, 0.5206], ["C", 0.1667, 1.0, 0.5206], ["C", 0.3333, 0.3333, 0.5206], ["C", 0.5, 0.6667, 0.5206], ["C", 0.5, 0.1667, 0.5206], ["C", 0.6667, 0.5, 0.5206], ["C", 0.8333, 0.8333, 0.5206], ["C", 0.6667, 1.0, 0.5206], ["C", 0.8333, 0.3333, 0.5206], ["C", 0.0, 0.6667, 0.5206], ["C", 0.0, 0.1667, 0.5206], ["Si", 0.1667, 0.5, 0.48], ["Si", 0.3333, 0.8333, 0.48], ["Si", 0.1667, 1.0, 0.48], ["Si", 0.3333, 0.3333, 0.48], ["Si", 0.5, 0.6667, 0.48], ["Si", 0.5, 0.1667, 0.48], ["Si", 0.6667, 0.5, 0.48], ["Si", 0.8333, 0.8333, 0.48], ["Si", 0.6667, 1.0, 0.48], ["Si", 0.8333, 0.3333, 0.48], ["Si", 0.0, 0.6667, 0.48], ["Si", 0.0, 0.1667, 0.48], ["C", 0.1667, 0.6667, 0.4664], ["C", 0.3333, 0.0, 0.4664], ["C", 0.1667, 0.1667, 0.4664], ["C", 0.3333, 0.5, 0.4664], ["C", 0.5, 0.8333, 0.4664], ["C", 0.5, 0.3333, 0.4664], ["C", 0.6667, 0.6667, 0.4664], ["C", 0.8333, 0.0, 0.4664], ["C", 0.6667, 0.1667, 0.4664], ["C", 0.8333, 0.5, 0.4664], ["C", 0.0, 0.8333, 0.4664], ["C", 0.0, 0.3333, 0.4664], ["Si", 0.1667, 0.6667, 0.4259], ["Si", 0.3333, 0.0, 0.4259], ["Si", 0.1667, 0.1667, 0.4259], ["Si", 0.3333, 0.5, 0.4259], ["Si", 0.5, 0.8333, 0.4259], ["Si", 0.5, 0.3333, 0.4259], ["Si", 0.6667, 0.6667, 0.4259], ["Si", 0.8333, 0.0, 0.4259], ["Si", 0.6667, 0.1667, 0.4259], ["Si", 0.8333, 0.5, 0.4259], ["Si", 0.0, 0.8333, 0.4259], ["Si", 0.0, 0.3333, 0.4259], ["C", 1.0, 0.5, 0.4126], ["C", 0.1667, 0.8333, 0.4126], ["C", 0.0, 0.0, 0.4126], ["C", 0.1667, 0.3333, 0.4126], ["C", 0.3333, 0.6667, 0.4126], ["C", 0.3333, 0.1667, 0.4126], ["C", 0.5, 0.5, 0.4126], ["C", 0.6667, 0.8333, 0.4126], ["C", 0.5, 1.0, 0.4126], ["C", 0.6667, 0.3333, 0.4126], ["C", 0.8333, 0.6667, 0.4126], ["C", 0.8333, 0.1667, 0.4126], ["Si", 1.0, 0.5, 0.3719], ["Si", 0.1667, 0.8333, 0.3719], ["Si", 0.0, 0.0, 0.3719], ["Si", 0.1667, 0.3333, 0.3719], ["Si", 0.3333, 0.6667, 0.3719], ["Si", 0.3333, 0.1667, 0.3719], ["Si", 0.5, 0.5, 0.3719], ["Si", 0.6667, 0.8333, 0.3719], ["Si", 0.5, 1.0, 0.3719], ["Si", 0.6667, 0.3333, 0.3719], ["Si", 0.8333, 0.6667, 0.3719], ["Si", 0.8333, 0.1667, 0.3719], ["C", 0.1667, 0.6667, 0.3584], ["C", 0.3333, 0.0, 0.3584], ["C", 0.1667, 0.1667, 0.3584], ["C", 0.3333, 0.5, 0.3584], ["C", 0.5, 0.8333, 0.3584], ["C", 0.5, 0.3333, 0.3584], ["C", 0.6667, 0.6667, 0.3584], ["C", 0.8333, 0.0, 0.3584], ["C", 0.6667, 0.1667, 0.3584], ["C", 0.8333, 0.5, 0.3584], ["C", 0.0, 0.8333, 0.3584], ["C", 0.0, 0.3333, 0.3584], ["H", 0.1667, 0.6667, 0.3354], ["H", 0.3333, 0.0, 0.3354], ["H", 0.1667, 0.1667, 0.3354], ["H", 0.3333, 0.5, 0.3354], ["H", 0.5, 0.8333, 0.3354], ["H", 0.5, 0.3333, 0.3354], ["H", 0.6667, 0.6667, 0.3354], ["H", 0.8333, 0.0, 0.3354], ["H", 0.6667, 0.1667, 0.3354], ["H", 0.8333, 0.5, 0.3354], ["H", 0.0, 0.8333, 0.3354], ["H", 0.0, 0.3333, 0.3354], ["Si", 0.0082, 0.5024, 0.0005], ["Si", 0.1612, 0.8314, 0.0001], ["Si", 0.9894, 0.9914, 0.0003], ["Si", 0.1643, 0.3295, 0.0009], ["Si", 0.3353, 0.6765, 0.9988], ["Si", 0.3322, 0.1651, 0.9995], ["Si", 0.4997, 0.505, 0.9982], ["Si", 0.666, 0.8406, 0.0], ["Si", 0.5022, 0.0047, 0.0007], ["Si", 0.6657, 0.334, 0.998], ["Si", 0.8349, 0.6642, 0.9985], ["Si", 0.8374, 0.1743, 0.9998], ["C", 0.1691, 0.6704, 0.0141], ["C", 0.3324, 0.0004, 0.0133], ["C", 0.1639, 0.1616, 0.013], ["C", 0.3329, 0.5034, 0.012], ["C", 0.5003, 0.8374, 0.0139], ["C", 0.4991, 0.3361, 0.0118], ["C", 0.6674, 0.6699, 0.0119], ["C", 0.8314, 0.0041, 0.0139], ["C", 0.668, 0.1711, 0.0133], ["C", 0.8344, 0.498, 0.0124], ["C", 0.9959, 0.8302, 0.014], ["C", 0.0026, 0.3349, 0.0145], ["Si", 0.1673, 0.6673, 0.0541], ["Si", 0.333, 0.0001, 0.0539], ["Si", 0.1661, 0.1653, 0.0538], ["Si", 0.3335, 0.501, 0.0533], ["Si", 0.4999, 0.8339, 0.0541], ["Si", 0.5001, 0.3341, 0.0533], ["Si", 0.6669, 0.6672, 0.0532], ["Si", 0.8329, 0.0008, 0.0541], ["Si", 0.6672, 0.1679, 0.0538], ["Si", 0.8334, 0.4995, 0.0533], ["Si", 0.999, 0.8323, 0.054], ["Si", 0.0002, 0.3334, 0.0544], ["C", 0.1667, 0.5, 0.0674], ["C", 0.3333, 0.8333, 0.0674], ["C", 0.1667, 1.0, 0.0674], ["C", 0.3333, 0.3333, 0.0674], ["C", 0.5, 0.6667, 0.0674], ["C", 0.5, 0.1667, 0.0674], ["C", 0.6667, 0.5, 0.0674], ["C", 0.8333, 0.8333, 0.0674], ["C", 0.6667, 1.0, 0.0674], ["C", 0.8333, 0.3333, 0.0674], ["C", 0.0, 0.6667, 0.0674], ["C", 0.0, 0.1667, 0.0674], ["Si", 0.1667, 0.5, 0.1081], ["Si", 0.3333, 0.8333, 0.1081], ["Si", 0.1667, 1.0, 0.1081], ["Si", 0.3333, 0.3333, 0.1081], ["Si", 0.5, 0.6667, 0.1081], ["Si", 0.5, 0.1667, 0.1081], ["Si", 0.6667, 0.5, 0.1081], ["Si", 0.8333, 0.8333, 0.1081], ["Si", 0.6667, 1.0, 0.1081], ["Si", 0.8333, 0.3333, 0.1081], ["Si", 0.0, 0.6667, 0.1081], ["Si", 0.0, 0.1667, 0.1081], ["C", 0.1667, 0.6667, 0.1216], ["C", 0.3333, 0.0, 0.1216], ["C", 0.1667, 0.1667, 0.1216], ["C", 0.3333, 0.5, 0.1216], ["C", 0.5, 0.8333, 0.1216], ["C", 0.5, 0.3333, 0.1216], ["C", 0.6667, 0.6667, 0.1216], ["C", 0.8333, 0.0, 0.1216], ["C", 0.6667, 0.1667, 0.1216], ["C", 0.8333, 0.5, 0.1216], ["C", 0.0, 0.8333, 0.1216], ["C", 0.0, 0.3333, 0.1216], ["Si", 0.1667, 0.6667, 0.1621], ["Si", 0.3333, 0.0, 0.1621], ["Si", 0.1667, 0.1667, 0.1621], ["Si", 0.3333, 0.5, 0.1621], ["Si", 0.5, 0.8333, 0.1621], ["Si", 0.5, 0.3333, 0.1621], ["Si", 0.6667, 0.6667, 0.1621], ["Si", 0.8333, 0.0, 0.1621], ["Si", 0.6667, 0.1667, 0.1621], ["Si", 0.8333, 0.5, 0.1621], ["Si", 0.0, 0.8333, 0.1621], ["Si", 0.0, 0.3333, 0.1621], ["C", 1.0, 0.5, 0.1755], ["C", 0.1667, 0.8333, 0.1755], ["C", 0.0, 0.0, 0.1755], ["C", 0.1667, 0.3333, 0.1755], ["C", 0.3333, 0.6667, 0.1755], ["C", 0.3333, 0.1667, 0.1755], ["C", 0.5, 0.5, 0.1755], ["C", 0.6667, 0.8333, 0.1755], ["C", 0.5, 1.0, 0.1755], ["C", 0.6667, 0.3333, 0.1755], ["C", 0.8333, 0.6667, 0.1755], ["C", 0.8333, 0.1667, 0.1755], ["Si", 1.0, 0.5, 0.2161], ["Si", 0.1667, 0.8333, 0.2161], ["Si", 0.0, 0.0, 0.2161], ["Si", 0.1667, 0.3333, 0.2161], ["Si", 0.3333, 0.6667, 0.2161], ["Si", 0.3333, 0.1667, 0.2161], ["Si", 0.5, 0.5, 0.2161], ["Si", 0.6667, 0.8333, 0.2161], ["Si", 0.5, 1.0, 0.2161], ["Si", 0.6667, 0.3333, 0.2161], ["Si", 0.8333, 0.6667, 0.2161], ["Si", 0.8333, 0.1667, 0.2161], ["C", 0.1667, 0.6667, 0.2296], ["C", 0.3333, 0.0, 0.2296], ["C", 0.1667, 0.1667, 0.2296], ["C", 0.3333, 0.5, 0.2296], ["C", 0.5, 0.8333, 0.2296], ["C", 0.5, 0.3333, 0.2296], ["C", 0.6667, 0.6667, 0.2296], ["C", 0.8333, 0.0, 0.2296], ["C", 0.6667, 0.1667, 0.2296], ["C", 0.8333, 0.5, 0.2296], ["C", 0.0, 0.8333, 0.2296], ["C", 0.0, 0.3333, 0.2296], ["H", 0.1667, 0.6667, 0.2526], ["H", 0.3333, 0.0, 0.2526], ["H", 0.1667, 0.1667, 0.2526], ["H", 0.3333, 0.5, 0.2526], ["H", 0.5, 0.8333, 0.2526], ["H", 0.5, 0.3333, 0.2526], ["H", 0.6667, 0.6667, 0.2526], ["H", 0.8333, 0.0, 0.2526], ["H", 0.6667, 0.1667, 0.2526], ["H", 0.8333, 0.5, 0.2526], ["H", 0.0, 0.8333, 0.2526], ["H", 0.0, 0.3333, 0.2526], ["O", 0.8314, 0.1748, 0.6228], ["O", 0.7937, 0.0027, 0.6695], ["O", 0.9582, 0.7667, 0.7605], ["O", 0.3442, 0.6806, 0.6243], ["O", 0.8566, 0.0938, 0.8534], ["O", 0.3056, 0.9351, 0.7829], ["Y", 0.37, 0.5247, 0.6515], ["Y", 0.1262, 0.1206, 0.9388], ["O", 0.8421, 0.4138, 0.68], ["O", 0.6842, 0.0455, 0.7505], ["O", 0.3238, 0.0365, 0.6774], ["O", 0.8317, 0.651, 0.9636], ["Y", 0.3224, 0.9406, 0.9375], ["O", 0.0655, 0.4807, 0.9095], ["O", 0.0309, 0.5027, 0.9661], ["O", 0.5953, 0.0719, 0.6689], ["O", 0.4833, 0.2895, 0.8846], ["Y", 0.9972, 0.285, 0.8867], ["O", 0.4699, 0.3611, 0.6854], ["Y", 0.9945, 0.1759, 0.8162], ["Y", 0.3457, 0.858, 0.6545], ["O", 0.1504, 0.6519, 0.7505], ["O", 0.5176, 0.5144, 0.6234], ["Al", 0.7922, 0.6006, 0.7655], ["Y", 0.6029, 0.1763, 0.8703], ["Y", 0.2494, 0.1837, 0.8742], ["O", 0.7279, 0.9041, 0.9033], ["Y", 0.9763, 0.9022, 0.7166], ["O", 0.6616, 0.8631, 0.6218], ["O", 0.4921, 0.9661, 0.9052], ["Al", 0.1511, 0.812, 0.7616], ["O", 0.5014, 0.5134, 0.9619], ["O", 0.7332, 0.8379, 0.727], ["O", 0.4092, 0.5603, 0.7285], ["O", 0.4573, 0.4612, 0.8254], ["O", 0.1577, 0.0699, 0.826], ["O", 0.2136, 0.4723, 0.8005], ["O", 0.8131, 0.4513, 0.7552], ["O", 0.2479, 0.0501, 0.9096], ["Y", 0.4842, 0.3407, 0.9324], ["Y", 0.6764, 0.2217, 0.7694], ["Al", 0.3674, 0.0212, 0.714], ["O", 0.166, 0.6691, 0.6744], ["O", 0.6585, 0.333, 0.9621], ["Y", 0.2805, 0.3086, 0.7126], ["O", 0.1614, 0.3271, 0.8514], ["Al", 0.6005, 0.6546, 0.7134], ["O", 0.2594, 0.3277, 0.9123], ["O", 0.8348, 0.673, 0.6234], ["O", 0.6739, 0.3389, 0.6219], ["O", 0.5244, 0.6242, 0.8991], ["Y", 0.6434, 0.5451, 0.8736], ["Y", 0.6849, 0.0397, 0.9362], ["O", 0.3323, 0.1594, 0.9634], ["Y", 0.7013, 0.8817, 0.7717], ["Y", 0.7626, 0.7882, 0.6541], ["O", 0.487, 0.7416, 0.7874], ["Y", 0.6831, 0.4178, 0.7098], ["O", 0.1904, 0.4217, 0.686], ["O", 0.6356, 0.5662, 0.7465], ["O", 0.5089, 0.0135, 0.9654], ["O", 0.6622, 0.8529, 0.9648], ["O", 0.1598, 0.3142, 0.9659], ["Y", 0.9604, 0.6296, 0.6565], ["O", 0.167, 0.3446, 0.626], ["Al", 0.3, 0.4832, 0.8346], ["O", 0.7319, 0.6302, 0.6926], ["Y", 0.3556, 0.8055, 0.8142], ["O", 0.5146, 0.0069, 0.621], ["Y", 0.2601, 0.6378, 0.7123], ["O", 0.776, 0.2393, 0.9028], ["O", 0.7446, 0.6011, 0.8016], ["O", 0.5308, 0.2798, 0.7934], ["Y", 0.5089, 0.8082, 0.8792], ["O", 0.9832, 0.8375, 0.6739], ["Al", 0.8608, 0.9587, 0.8762], ["O", 0.9746, 0.9872, 0.6227], ["O", 0.5032, 0.969, 0.8442], ["O", 0.8779, 0.2724, 0.7942], ["O", 0.5321, 0.7153, 0.6818], ["O", 0.0875, 0.7054, 0.8073], ["Y", 0.9865, 0.3359, 0.6563], ["O", 0.9999, 0.4952, 0.6242], ["Y", 0.695, 0.708, 0.9375], ["Y", 0.9598, 0.8211, 0.8188], ["O", 0.3487, 0.6526, 0.8485], ["O", 0.0184, 0.0859, 0.8947], ["O", 0.8426, 0.1897, 0.9649], ["O", 0.3361, 0.1704, 0.6237], ["O", 0.964, 0.971, 0.9659], ["Y", 0.2337, 0.4996, 0.9384], ["O", 0.895, 0.9615, 0.7964], ["O", 0.5239, 0.1819, 0.7276], ["O", 0.1995, 0.9502, 0.7337], ["O", 0.3414, 0.6933, 0.9638], ["O", 0.1006, 0.1121, 0.6969], ["Y", 0.415, 0.5139, 0.774], ["O", 0.1521, 0.8279, 0.9656], ["O", 0.1692, 0.8453, 0.6253], ["O", 0.6871, 0.3951, 0.8452], ["O", 0.8389, 0.7985, 0.8591], ["Al", 0.6075, 0.4297, 0.8162], ["Y", 0.6414, 0.9696, 0.7051], ["Y", 0.0295, 0.5019, 0.7859], ["O", 0.2745, 0.2832, 0.7603], ["Y", 0.5192, 0.2263, 0.6533], ["O", 0.4025, 0.8747, 0.7093], ["Y", 0.1424, 0.0433, 0.6537], ["Y", 0.3009, 0.1339, 0.7877], ["O", 0.7152, 0.5224, 0.9137], ["Y", 0.8654, 0.4558, 0.9352], ["Al", 0.6856, 0.0267, 0.6411]]}, "structure_after_r2scan": {"lattice_angstrom": [[9.228, 5.328, 0.0], [-9.228, 5.328, 0.0], [0.0, 0.0, 46.603]], "sites_fractional": [["Si", 0.9993, 0.497, 0.5889], ["Si", 0.1667, 0.8341, 0.5895], ["Si", 0.9946, 0.9961, 0.5883], ["Si", 0.1667, 0.3325, 0.5891], ["Si", 0.3348, 0.6672, 0.5883], ["Si", 0.3335, 0.1669, 0.5888], ["Si", 0.5065, 0.5022, 0.5884], ["Si", 0.6646, 0.8355, 0.5867], ["Si", 0.5011, 0.0004, 0.5864], ["Si", 0.6692, 0.3348, 0.5883], ["Si", 0.8355, 0.666, 0.5881], ["Si", 0.8328, 0.1669, 0.5872], ["C", 0.1665, 0.6663, 0.576], ["C", 0.333, 0.0001, 0.5751], ["C", 0.1653, 0.1653, 0.5758], ["C", 0.3351, 0.4996, 0.5757], ["C", 0.4981, 0.8325, 0.5737], ["C", 0.5005, 0.3332, 0.5751], ["C", 0.6697, 0.6696, 0.5748], ["C", 0.8323, 0.0007, 0.574], ["C", 0.6676, 0.1676, 0.5741], ["C", 0.8353, 0.5002, 0.5747], ["C", 0.0012, 0.8331, 0.5749], ["C", 0.001, 0.3326, 0.575], ["Si", 0.1663, 0.6667, 0.5346], ["Si", 0.3329, 0.9999, 0.5343], ["Si", 0.1664, 0.1665, 0.5346], ["Si", 0.3335, 0.4996, 0.5345], ["Si", 0.4993, 0.8329, 0.5336], ["Si", 0.4998, 0.3331, 0.5344], ["Si", 0.6673, 0.6672, 0.5341], ["Si", 0.8332, 0.0001, 0.5338], ["Si", 0.6669, 0.167, 0.5338], ["Si", 0.8338, 0.5, 0.5342], ["Si", 0.0005, 0.8331, 0.5343], ["Si", 0.0001, 0.3331, 0.5342], ["C", 0.1667, 0.5, 0.5206], ["C", 0.3333, 0.8333, 0.5206], ["C", 0.1667, 1.0, 0.5206], ["C", 0.3333, 0.3333, 0.5206], ["C", 0.5, 0.6667, 0.5206], ["C", 0.5, 0.1667, 0.5206], ["C", 0.6667, 0.5, 0.5206], ["C", 0.8333, 0.8333, 0.5206], ["C", 0.6667, 1.0, 0.5206], ["C", 0.8333, 0.3333, 0.5206], ["C", 0.0, 0.6667, 0.5206], ["C", 0.0, 0.1667, 0.5206], ["Si", 0.1667, 0.5, 0.48], ["Si", 0.3333, 0.8333, 0.48], ["Si", 0.1667, 1.0, 0.48], ["Si", 0.3333, 0.3333, 0.48], ["Si", 0.5, 0.6667, 0.48], ["Si", 0.5, 0.1667, 0.48], ["Si", 0.6667, 0.5, 0.48], ["Si", 0.8333, 0.8333, 0.48], ["Si", 0.6667, 1.0, 0.48], ["Si", 0.8333, 0.3333, 0.48], ["Si", 0.0, 0.6667, 0.48], ["Si", 0.0, 0.1667, 0.48], ["C", 0.1667, 0.6667, 0.4664], ["C", 0.3333, 0.0, 0.4664], ["C", 0.1667, 0.1667, 0.4664], ["C", 0.3333, 0.5, 0.4664], ["C", 0.5, 0.8333, 0.4664], ["C", 0.5, 0.3333, 0.4664], ["C", 0.6667, 0.6667, 0.4664], ["C", 0.8333, 0.0, 0.4664], ["C", 0.6667, 0.1667, 0.4664], ["C", 0.8333, 0.5, 0.4664], ["C", 0.0, 0.8333, 0.4664], ["C", 0.0, 0.3333, 0.4664], ["Si", 0.1667, 0.6667, 0.4259], ["Si", 0.3333, 0.0, 0.4259], ["Si", 0.1667, 0.1667, 0.4259], ["Si", 0.3333, 0.5, 0.4259], ["Si", 0.5, 0.8333, 0.4259], ["Si", 0.5, 0.3333, 0.4259], ["Si", 0.6667, 0.6667, 0.4259], ["Si", 0.8333, 0.0, 0.4259], ["Si", 0.6667, 0.1667, 0.4259], ["Si", 0.8333, 0.5, 0.4259], ["Si", 0.0, 0.8333, 0.4259], ["Si", 0.0, 0.3333, 0.4259], ["C", 1.0, 0.5, 0.4126], ["C", 0.1667, 0.8333, 0.4126], ["C", 0.0, 0.0, 0.4126], ["C", 0.1667, 0.3333, 0.4126], ["C", 0.3333, 0.6667, 0.4126], ["C", 0.3333, 0.1667, 0.4126], ["C", 0.5, 0.5, 0.4126], ["C", 0.6667, 0.8333, 0.4126], ["C", 0.5, 1.0, 0.4126], ["C", 0.6667, 0.3333, 0.4126], ["C", 0.8333, 0.6667, 0.4126], ["C", 0.8333, 0.1667, 0.4126], ["Si", 1.0, 0.5, 0.3719], ["Si", 0.1667, 0.8333, 0.3719], ["Si", 0.0, 0.0, 0.3719], ["Si", 0.1667, 0.3333, 0.3719], ["Si", 0.3333, 0.6667, 0.3719], ["Si", 0.3333, 0.1667, 0.3719], ["Si", 0.5, 0.5, 0.3719], ["Si", 0.6667, 0.8333, 0.3719], ["Si", 0.5, 1.0, 0.3719], ["Si", 0.6667, 0.3333, 0.3719], ["Si", 0.8333, 0.6667, 0.3719], ["Si", 0.8333, 0.1667, 0.3719], ["C", 0.1667, 0.6667, 0.3584], ["C", 0.3333, 0.0, 0.3584], ["C", 0.1667, 0.1667, 0.3584], ["C", 0.3333, 0.5, 0.3584], ["C", 0.5, 0.8333, 0.3584], ["C", 0.5, 0.3333, 0.3584], ["C", 0.6667, 0.6667, 0.3584], ["C", 0.8333, 0.0, 0.3584], ["C", 0.6667, 0.1667, 0.3584], ["C", 0.8333, 0.5, 0.3584], ["C", 0.0, 0.8333, 0.3584], ["C", 0.0, 0.3333, 0.3584], ["H", 0.1667, 0.6667, 0.3354], ["H", 0.3333, 0.0, 0.3354], ["H", 0.1667, 0.1667, 0.3354], ["H", 0.3333, 0.5, 0.3354], ["H", 0.5, 0.8333, 0.3354], ["H", 0.5, 0.3333, 0.3354], ["H", 0.6667, 0.6667, 0.3354], ["H", 0.8333, 0.0, 0.3354], ["H", 0.6667, 0.1667, 0.3354], ["H", 0.8333, 0.5, 0.3354], ["H", 0.0, 0.8333, 0.3354], ["H", 0.0, 0.3333, 0.3354], ["Si", 0.0044, 0.5045, 0.0004], ["Si", 0.1634, 0.8395, 0.0002], ["Si", 0.9878, 0.9941, 0.0003], ["Si", 0.1623, 0.3266, 0.9999], ["Si", 0.3309, 0.6695, 0.9983], ["Si", 0.3351, 0.1674, 0.0008], ["Si", 0.499, 0.5002, 0.9987], ["Si", 0.6638, 0.8328, 0.0003], ["Si", 0.5008, 0.0013, 0.9999], ["Si", 0.6671, 0.3335, 0.9994], ["Si", 0.8354, 0.6652, 1.0], ["Si", 0.8342, 0.1734, 0.9996], ["C", 0.1683, 0.6728, 0.0131], ["C", 0.3349, 0.0016, 0.0136], ["C", 0.1634, 0.1614, 0.0132], ["C", 0.3313, 0.5002, 0.0115], ["C", 0.4976, 0.8327, 0.013], ["C", 0.5008, 0.3361, 0.0129], ["C", 0.6657, 0.666, 0.0127], ["C", 0.8278, 0.0024, 0.0135], ["C", 0.6657, 0.1677, 0.0133], ["C", 0.8337, 0.4985, 0.0135], ["C", 0.9965, 0.8332, 0.0142], ["C", 0.0013, 0.3349, 0.0136], ["Si", 0.1673, 0.6681, 0.0537], ["Si", 0.3338, 0.0001, 0.054], ["Si", 0.1657, 0.1651, 0.0538], ["Si", 0.333, 0.5003, 0.0532], ["Si", 0.4992, 0.833, 0.0537], ["Si", 0.5005, 0.3342, 0.0538], ["Si", 0.6662, 0.6662, 0.0536], ["Si", 0.8322, 0.0006, 0.054], ["Si", 0.6665, 0.1668, 0.0538], ["Si", 0.8332, 0.4994, 0.0538], ["Si", 0.9994, 0.8331, 0.0542], ["Si", 1.0, 0.3332, 0.0539], ["C", 0.1667, 0.5, 0.0674], ["C", 0.3333, 0.8333, 0.0674], ["C", 0.1667, 1.0, 0.0674], ["C", 0.3333, 0.3333, 0.0674], ["C", 0.5, 0.6667, 0.0674], ["C", 0.5, 0.1667, 0.0674], ["C", 0.6667, 0.5, 0.0674], ["C", 0.8333, 0.8333, 0.0674], ["C", 0.6667, 1.0, 0.0674], ["C", 0.8333, 0.3333, 0.0674], ["C", 0.0, 0.6667, 0.0674], ["C", 0.0, 0.1667, 0.0674], ["Si", 0.1667, 0.5, 0.1081], ["Si", 0.3333, 0.8333, 0.1081], ["Si", 0.1667, 1.0, 0.1081], ["Si", 0.3333, 0.3333, 0.1081], ["Si", 0.5, 0.6667, 0.1081], ["Si", 0.5, 0.1667, 0.1081], ["Si", 0.6667, 0.5, 0.1081], ["Si", 0.8333, 0.8333, 0.1081], ["Si", 0.6667, 1.0, 0.1081], ["Si", 0.8333, 0.3333, 0.1081], ["Si", 0.0, 0.6667, 0.1081], ["Si", 0.0, 0.1667, 0.1081], ["C", 0.1667, 0.6667, 0.1216], ["C", 0.3333, 0.0, 0.1216], ["C", 0.1667, 0.1667, 0.1216], ["C", 0.3333, 0.5, 0.1216], ["C", 0.5, 0.8333, 0.1216], ["C", 0.5, 0.3333, 0.1216], ["C", 0.6667, 0.6667, 0.1216], ["C", 0.8333, 0.0, 0.1216], ["C", 0.6667, 0.1667, 0.1216], ["C", 0.8333, 0.5, 0.1216], ["C", 0.0, 0.8333, 0.1216], ["C", 0.0, 0.3333, 0.1216], ["Si", 0.1667, 0.6667, 0.1621], ["Si", 0.3333, 0.0, 0.1621], ["Si", 0.1667, 0.1667, 0.1621], ["Si", 0.3333, 0.5, 0.1621], ["Si", 0.5, 0.8333, 0.1621], ["Si", 0.5, 0.3333, 0.1621], ["Si", 0.6667, 0.6667, 0.1621], ["Si", 0.8333, 0.0, 0.1621], ["Si", 0.6667, 0.1667, 0.1621], ["Si", 0.8333, 0.5, 0.1621], ["Si", 0.0, 0.8333, 0.1621], ["Si", 0.0, 0.3333, 0.1621], ["C", 1.0, 0.5, 0.1755], ["C", 0.1667, 0.8333, 0.1755], ["C", 0.0, 0.0, 0.1755], ["C", 0.1667, 0.3333, 0.1755], ["C", 0.3333, 0.6667, 0.1755], ["C", 0.3333, 0.1667, 0.1755], ["C", 0.5, 0.5, 0.1755], ["C", 0.6667, 0.8333, 0.1755], ["C", 0.5, 1.0, 0.1755], ["C", 0.6667, 0.3333, 0.1755], ["C", 0.8333, 0.6667, 0.1755], ["C", 0.8333, 0.1667, 0.1755], ["Si", 1.0, 0.5, 0.2161], ["Si", 0.1667, 0.8333, 0.2161], ["Si", 0.0, 0.0, 0.2161], ["Si", 0.1667, 0.3333, 0.2161], ["Si", 0.3333, 0.6667, 0.2161], ["Si", 0.3333, 0.1667, 0.2161], ["Si", 0.5, 0.5, 0.2161], ["Si", 0.6667, 0.8333, 0.2161], ["Si", 0.5, 1.0, 0.2161], ["Si", 0.6667, 0.3333, 0.2161], ["Si", 0.8333, 0.6667, 0.2161], ["Si", 0.8333, 0.1667, 0.2161], ["C", 0.1667, 0.6667, 0.2296], ["C", 0.3333, 0.0, 0.2296], ["C", 0.1667, 0.1667, 0.2296], ["C", 0.3333, 0.5, 0.2296], ["C", 0.5, 0.8333, 0.2296], ["C", 0.5, 0.3333, 0.2296], ["C", 0.6667, 0.6667, 0.2296], ["C", 0.8333, 0.0, 0.2296], ["C", 0.6667, 0.1667, 0.2296], ["C", 0.8333, 0.5, 0.2296], ["C", 0.0, 0.8333, 0.2296], ["C", 0.0, 0.3333, 0.2296], ["H", 0.1667, 0.6667, 0.2526], ["H", 0.3333, 0.0, 0.2526], ["H", 0.1667, 0.1667, 0.2526], ["H", 0.3333, 0.5, 0.2526], ["H", 0.5, 0.8333, 0.2526], ["H", 0.5, 0.3333, 0.2526], ["H", 0.6667, 0.6667, 0.2526], ["H", 0.8333, 0.0, 0.2526], ["H", 0.6667, 0.1667, 0.2526], ["H", 0.8333, 0.5, 0.2526], ["H", 0.0, 0.8333, 0.2526], ["H", 0.0, 0.3333, 0.2526], ["O", 0.8266, 0.1623, 0.6232], ["O", 0.7916, 0.9799, 0.6694], ["O", 0.9629, 0.7259, 0.7609], ["O", 0.3428, 0.6714, 0.6239], ["O", 0.8749, 0.0517, 0.8546], ["O", 0.3232, 0.8926, 0.7832], ["Y", 0.3629, 0.5095, 0.6493], ["Y", 0.1445, 0.0609, 0.9404], ["O", 0.8412, 0.3776, 0.6807], ["O", 0.6963, 0.0087, 0.7501], ["O", 0.318, 0.0068, 0.6793], ["O", 0.8381, 0.6606, 0.9654], ["Y", 0.3199, 0.8618, 0.9366], ["O", 0.0864, 0.4363, 0.911], ["O", 0.0194, 0.5124, 0.9659], ["O", 0.591, 0.0442, 0.6704], ["O", 0.4974, 0.2495, 0.8867], ["Y", 0.0213, 0.2393, 0.8892], ["O", 0.475, 0.3176, 0.688], ["Y", 0.0067, 0.1332, 0.817], ["Y", 0.334, 0.8324, 0.6545], ["O", 0.1581, 0.6105, 0.7504], ["O", 0.5223, 0.5136, 0.6234], ["Al", 0.7995, 0.5579, 0.7654], ["Y", 0.6153, 0.137, 0.8708], ["Y", 0.2633, 0.1348, 0.8758], ["O", 0.7401, 0.8658, 0.9038], ["Y", 0.9861, 0.8702, 0.7175], ["O", 0.6588, 0.8503, 0.6221], ["O", 0.5046, 0.9197, 0.905], ["Al", 0.1567, 0.7663, 0.7644], ["O", 0.4993, 0.499, 0.9619], ["O", 0.7401, 0.7987, 0.7253], ["O", 0.4189, 0.5287, 0.7287], ["O", 0.4671, 0.4222, 0.8263], ["O", 0.1629, 0.0223, 0.8231], ["O", 0.226, 0.4355, 0.801], ["O", 0.8205, 0.4076, 0.7564], ["O", 0.2628, 0.9924, 0.9091], ["Y", 0.498, 0.3185, 0.934], ["Y", 0.6829, 0.1787, 0.7707], ["Al", 0.3687, 0.9871, 0.7152], ["O", 0.1565, 0.6348, 0.6745], ["O", 0.6654, 0.3294, 0.9638], ["Y", 0.285, 0.2787, 0.7121], ["O", 0.1744, 0.2839, 0.8521], ["Al", 0.6068, 0.6158, 0.7121], ["O", 0.2639, 0.2744, 0.9125], ["O", 0.8376, 0.6632, 0.6233], ["O", 0.6727, 0.3345, 0.6229], ["O", 0.521, 0.5777, 0.9003], ["Y", 0.6541, 0.5033, 0.8748], ["Y", 0.6918, 0.0082, 0.9369], ["O", 0.3457, 0.1724, 0.9655], ["Y", 0.7114, 0.8412, 0.7703], ["Y", 0.7559, 0.7649, 0.6537], ["O", 0.5026, 0.7035, 0.788], ["Y", 0.6814, 0.3736, 0.7108], ["O", 0.1963, 0.3935, 0.6856], ["O", 0.6456, 0.5268, 0.7455], ["O", 0.5053, 0.9973, 0.964], ["O", 0.6578, 0.8281, 0.9647], ["O", 0.16, 0.3071, 0.965], ["Y", 0.9379, 0.5943, 0.6577], ["O", 0.1665, 0.3381, 0.6249], ["Al", 0.3104, 0.4421, 0.8352], ["O", 0.7308, 0.5843, 0.6903], ["Y", 0.3701, 0.7645, 0.814], ["O", 0.5109, 0.9996, 0.6219], ["Y", 0.264, 0.6045, 0.7114], ["O", 0.7894, 0.1966, 0.9021], ["O", 0.7479, 0.5565, 0.8014], ["O", 0.5352, 0.237, 0.7942], ["Y", 0.5301, 0.7732, 0.8776], ["O", 0.9774, 0.8097, 0.6742], ["Al", 0.8739, 0.9147, 0.8771], ["O", 0.9776, 0.9827, 0.6231], ["O", 0.5197, 0.9302, 0.8437], ["O", 0.8883, 0.2315, 0.7955], ["O", 0.5354, 0.6834, 0.6819], ["O", 0.0955, 0.6696, 0.8041], ["Y", 0.9893, 0.32, 0.6555], ["O", 0.9954, 0.4829, 0.6242], ["Y", 0.6991, 0.6831, 0.9376], ["Y", 0.963, 0.781, 0.8179], ["O", 0.3597, 0.6127, 0.8489], ["O", 0.0341, 0.0316, 0.8954], ["O", 0.8326, 0.1889, 0.9641], ["O", 0.3318, 0.1609, 0.6245], ["O", 0.9603, 0.9809, 0.9657], ["Y", 0.2753, 0.4745, 0.9361], ["O", 0.8979, 0.9199, 0.7965], ["O", 0.5235, 0.1402, 0.7312], ["O", 0.207, 0.9182, 0.7375], ["O", 0.3299, 0.6752, 0.9622], ["O", 0.1014, 0.0798, 0.6988], ["Y", 0.4275, 0.4759, 0.7739], ["O", 0.1666, 0.8665, 0.9653], ["O", 0.1712, 0.8397, 0.6254], ["O", 0.6945, 0.3548, 0.8459], ["O", 0.8398, 0.7525, 0.8589], ["Al", 0.6129, 0.3873, 0.8168], ["Y", 0.6401, 0.9323, 0.7048], ["Y", 0.0384, 0.4579, 0.7854], ["O", 0.2844, 0.2501, 0.7596], ["Y", 0.5165, 0.1966, 0.6522], ["O", 0.4007, 0.8401, 0.7088], ["Y", 0.1377, 0.0149, 0.6539], ["Y", 0.3091, 0.0885, 0.7839], ["O", 0.7321, 0.4942, 0.9147], ["Y", 0.8674, 0.395, 0.9354], ["Al", 0.6852, 0.0106, 0.6417]]}, "definitions": "The barrier for holes is the channel's valence edge less the insulator's, and that for electrons is the insulator's conduction edge less the channel's. By our own rule, the glass's valence edge passes over one filled level for every 20 anions, which in oxides usually puts it 0.2 to 0.7 eV under the highest, and with nitrogen can put it further. Its conduction edge passes over up to as many empty levels that are spread over fewer than ten atoms.", "run_times": ["r²SCAN and HSE06 on the channel's crystal (8 atoms): 8 s on 16 vCPUs (Intel Xeon).", "melt, quench and vibrations of the glass with PET-MAD, 6 runs (100 atoms): 1,628 to 1,835 s each on 4 vCPUs (AMD EPYC, Intel Xeon).", "r²SCAN relaxation of the glass in the DFT code, 6 runs (100 atoms): 88 to 340 s each on 16 vCPUs (AMD EPYC, Intel Xeon).", "levels of the glass in the DFT code, once with HSE06 and twice with dielectric-dependent PBE0, 6 runs (100 atoms): 212 to 380 s each on 16 vCPUs (AMD EPYC, Intel Xeon).", "melt and quench of the insulator on the channel with PET-MAD, 10 runs (280 atoms): 792 to 1,312 s each on 16 vCPUs (AMD EPYC, Intel Xeon).", "r²SCAN relaxation of the stack in the DFT code, 10 runs (376 atoms): 216 to 580 s each on 16 vCPUs (AMD EPYC, Intel Xeon)."]}